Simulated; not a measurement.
{"formula": "Sr3Te2S", "space_group": "I4/mmm", "property": "point defect", "of": {"defect": "I on Te's site"}, "method": {"name": "HSE06 supercell at one k-point, with the atoms held where r²SCAN+rVV10 left them after a search in PBEsol, and corrected for its size", "program": "VASP 6.6.1, with our DFT code for the band gap and the permittivities, and pydefect 0.10.1 for the correction"}, "notes": ["Charges from +1 to −1 were calculated, in a supercell of 54 atoms whose images lie 13.7 Å apart. There, at one mean-value k-point, away from Γ, VASP relaxed ten defect structures with PBEsol, and then, with r²SCAN+rVV10, the best at each charge that the defect held. A relaxation stops, often at its first step in the second functional, once it is predicted to gain under 4 meV more in the first or 8 meV in the second, and that gain is counted. One that runs out of steps may have up to 50 meV left. The size correction (after Kumagai and Oba) uses a static permittivity of 10.3 to 15.3 by axis.", "Only the nearest neighbours are listed, so longer bonds may be left out.", "The remaining notes are on the crystal's structure and ground state.", "The gap in r²SCAN+rVV10 is typically 20 to 30% too narrow, by our tests.", "With spin–orbit coupling a gap in r²SCAN+rVV10 is usually too narrow, so it needn't be nearer the real one than the gap without."], "caution": "Some of these results are doubtful; see the notes after them.", "values": {"host_band_gap_eV": 2.5, "stable_charges": [1, 0], "further_charges_may_be_stable": true, "transition_levels": [{"charges": "+1/0", "above_valence_band_eV": 2.48, "below_conduction_band_eV": 0.03, "kind": "shallow donor"}]}, "structure": {"cell": {"a": 4.589, "c": 19.305}, "sites": [["Sr", "2a", 0, 0, 0], ["Sr", "4e", 0, 0, 0.3433], ["Te", "4e", 0, 0, 0.168], ["S", "2b", 0, 0, 0.5]], "relaxed_in": "r²SCAN+rVV10", "starting_structure": "a calculated one from the Alexandria database"}, "ground_state": {"method": "r²SCAN+rVV10", "program": "our DFT code", "energy_above_hull_meV_per_atom": 64, "magnetic_order": "none"}, "notes_on_the_results": {"notes": ["VASP then ran HSE06 on two of the defect's structures and on the perfect cell, with the atoms held. Those are the states that were stable in r²SCAN or might become so, and the hybrid hasn't tested any other charge. The valence-band top is the perfect cell's highest level, moved by r²SCAN's step from its k-point to the true top, and the gap of 2.5 eV is HSE06's by our DFT code. These values leave out spin–orbit coupling, which narrows the ground state's gap by 0.26 eV.", "As the Fermi level rises through the gap, the defect's charge goes from +1 to 0. (+1/0) is shallow: no deeper state of its electron was found, and a hydrogen-like model with a calculated band mass of 0.36 free-electron masses binds it by roughly 0.027 eV. No negative state was found to be stable in the gap.", "Counting from the valence-band top, the study from r²SCAN+rVV10's energies, in the same gap, has (+1/0) shallow, about 0.027 eV from the conduction-band bottom by a hydrogen-like model.", "At a charge of +1, it has 6 Sr at 3.35 to 3.52 Å, where Te had 6 Sr at 3.24 to 3.38 Å.", "In HSE06 some of the charge is in a band at a charge of 0, so that state is left out.", "At a charge of −1 the extra electrons spread widely from each of the search's usual starting structures that settled in PBEsol, whose conduction band lies too low. So four distorted starting structures were relaxed again at a k-point where that band lies 0.25 eV higher. None gave a settled structure with those electrons localised in the gap. A DX centre isn't ruled out.", "These further numbers aren't settled. A state at a charge of 0 isn't counted, since some of the charge is in a band. If it is counted, then by HSE06's own states, at +1 and 0, (+1/0) lies 0.20 eV inside the conduction band. The energy of so spread an electron depends on the cell. At its one k-point, the perfect crystal's lowest empty level lies 0.42 eV above the conduction-band bottom, and the electron gains up to 0.07 eV by exchange with itself.", "A shallow level's depth isn't the hybrid's own, since the model takes its mass and permittivity from the study in r²SCAN. HSE06 often makes so wide a gap too narrow, by a few tenths of an eV or, in the widest, by over 2 eV, so levels may lie further from one edge or both than is given, and one just inside the true gap may be missed."], "on_the_method": {"known_error": "Twenty donors' levels were 0.13 eV from measured ones on average, but the eight deeper than 0.1 eV were 0.3 off and the worst 1.2."}}, "run_times": {"this_property": ["Our DFT code, r²SCAN single point, 2 runs (6 atoms): 5 s (75 k-points) and 7 s (243 k-points) on 4 vCPUs (AMD EPYC).", "Our DFT code, r²SCAN single point with band energies, 4 runs (6 atoms): from 5 s (75 k-points, bands at 6 k-points) to 10 s (75 k-points, bands at 50 k-points) on 4 vCPUs, summing to 30 s.", "Our DFT code, HSE06 single point with band energies (6 atoms, 75 k-points, bands at 3 k-points): 66 s on 16 vCPUs (Intel Xeon).", "Our DFT code, r²SCAN DFPT Γ-point phonons, permittivity and Born charges with their ground state (6 atoms, 72 k-points, further k-points of its own for the field's response): 26 s on 16 vCPUs (Intel Xeon).", "pydefect, finite-size charge corrections, 10 runs: 2 to 3 s each on 4 vCPUs (AMD EPYC), summing to 25 s.", "Its runs, timed or not, include those on the perfect crystal, and the semilocal search for the defect's structures."]}}